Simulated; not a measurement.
{"formula": "NiF2", "space_group": "P4_2/mnm", "property": "relaxed structure and ground state", "method": {"name": "PBE+D3", "program": "dft", "in_general": "The crystal is relaxed with density functional theory in a plane-wave PAW code, using PBE+D3, with spin. That is PBE, a GGA functional, with the D3(BJ) correction for dispersion forces. DFT starts from a learned potential's guess (PET-MAD or PET-OMat) where that lies near the starting structure, and from the starting structure too where the guess goes far. A few collinear magnetic orders are tried wherever a moment survives, and the relaxation keeps the starting symmetry unless such an order lowers it. All this is at 0 K, for perfectly ordered crystals, without zero-point energy, spin–orbit coupling or a Hubbard U."}, "caution": "Some of these results are doubtful; see the notes after them.", "values": {"volume_Å3_per_atom": 11.3, "density_g_per_cm3": 4.74, "formation_energy_eV_per_atom": -1.678, "band_gap_eV": 1.36, "least_direct_gap_eV": 1.42, "magnetic_order": "antiferromagnetic", "net_spin_moment_μB_per_formula_unit": 0.0, "largest_atomic_spin_moment_μB": 1.6}, "structure": {"cell": {"a": 4.687, "c": 3.087}, "sites": [["Ni", "2a", 0, 0, 0], ["F", "4f", 0.3029, 0.3029, 0]], "relaxed_in": "PBE+D3", "starting_structure": "a measured one from the Crystallography Open Database", "before_relaxation": {"space_group": "P4_2/mnm", "cell": {"a": 4.65, "c": 3.084}, "sites": [["Ni", "2a", 0, 0, 0], ["F", "4f", 0.3036, 0.3036, 0]]}}, "measured": ["Measured at an unlisted temperature: a = 4.650 Å and c = 3.084 Å (Costa et al., Acta Crystallographica B, 1993; COD 2100985). The relaxed volume is 1.7% larger. In the measured cell, the relaxed fractional coordinates put every atom within 0.01 Å of its measured place."], "notes_on_the_results": {"notes": ["Relaxed NiF₂: space group P4_2/mnm, 6 atoms in the primitive cell, 11.30 Å³ per atom, 4.74 g/cm³", "Neighbours: Ni has 6 F (2 at 2.01 and 4 at 2.02 Å) [NiF₆ octahedron, angles 80 to 100°]. F has 3 Ni (1 at 2.01 and 2 at 2.02 Å). The shortest Ni–Ni distance is 3.09 Å.", "Formation energy: −1.678 eV per atom, from ferromagnetic fcc Ni (space group Fm-3m) and F₂ molecules.", "D3's coefficients for Ni aren't steady in this crystal. As its lengths go from 85% to 102%, their change moves D3's energy by 11.5 meV per atom, by the program s-dftd3. In our tests of HSE06+D3, crystals in which it moved by over 8 meV per atom typically came out 2% larger in volume than in r²SCAN+rVV10, and others 3% smaller. So this cell and its energy may be false.", "Magnetism: antiferromagnetic, with no net moment. Spins are parallel out to 3.09 Å, and opposed in all of the Ni–Ni pairs at 3.66 Å and in none at 4.69 Å. The spins form alternating (100) layers, 2.3 Å apart. The moments within atomic spheres, whose radii are about 0.4 of each atom's shortest bond and so grow with it, are Ni ±1.60, F ±0.04 μB.", "This is the lowest state found from ten collinear starts. On the structure relaxed from parallel spins, rougher runs with fewer k-points give the states these energies in meV per Ni, by the share of Ni–Ni pairs that are opposed: this order (none at 3.11 Å, all at 3.66 Å and none at 4.68 Å), −59; half at 3.11 Å, 3/4 at 3.66 Å and none at 4.68 Å, −49; all at 3.11 Å, half at 3.66 Å and half at 4.68 Å, −40; all at 3.11 Å, half at 3.66 Å and none at 4.68 Å, −38; parallel, 0. With each relaxed and with the full k-points, this state lies 61 meV per Ni below parallel spins. The list leaves out further states, from −37 up.", "Band gap (PBE+D3): 1.36 eV, indirect, from Γ to M. The least direct gap is 1.42 eV, at M."], "on_the_method": {"caveats": ["D3's coefficients for Ni aren't steady in this crystal. As its lengths go from 85% to 102%, their change moves D3's energy by 11.5 meV per atom, by the program s-dftd3. In our tests of HSE06+D3, crystals in which it moved by over 8 meV per atom typically came out 2% larger in volume than in r²SCAN+rVV10, and others 3% smaller. So this cell and its energy may be false.", "D3's coefficients change steeply with this crystal's size, which may have given it a false cell, energy, modulus or magnetic order."]}}, "run_times": {"this_calculation": ["PBE+D3 single point, 16 runs: from 2 s (6 atoms, 160 k-points, light settings) to 31 s (24 atoms, 50 k-points, spin-polarised, light settings) on 4 vCPUs (AMD EPYC), summing to 3.3 min.", "PBE+D3 relaxation, 2 runs (6 atoms, spin-polarised): 22 s (128 k-points, 4 steps) and 33 s (300 k-points, 5 steps) on 4 vCPUs (AMD EPYC).", "PBE+D3 single point with band energies, 2 runs (6 atoms, 512 k-points, spin-polarised): 16 s (bands at 30 k-points) and 28 s (bands at 166 k-points) on 4 vCPUs (AMD EPYC).", "s-dftd3, D3 dispersion energies at several volumes (6 atoms): 1 s on 4 vCPUs (Intel Xeon).", "Together these used 20 vCPU-minutes."]}}